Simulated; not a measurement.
{"formula": "Ti5CoSb2", "space_group": "I4/mcm", "property": "magnetic moments under pressure", "method": {"name": "r²SCAN, from cells of slightly less and more volume with the shape and atoms relaxed, at 0 K", "program": "dft", "known_error": "In our tests of r²SCAN on three strongly magnetic metals, the net moment's fall with pressure was within 12% of the measured one in two of them, but three times too small in YFe₂, and in 29 crystals whose d ln m/d ln V was 1 or more, another meta-GGA found no magnetic order in half, and typically differed by a factor of two in the rest."}, "notes": ["The values leave out spin–orbit coupling.", "The remaining notes are on the crystal's structure and ground state.", "r²SCAN puts the magnetic metals Cr, Fe and Co too low in energy beside many of their compounds, so one that has been made can seem unstable, most of all where that element is among its competing phases.", "r²SCAN can give a metal moments that are too large, or that the real one lacks, and can choose the wrong order."], "structure": {"cell": {"a": 10.383, "c": 5.136}, "sites": [["Ti", "4b", 0, 0.5, 0.25], ["Ti", "16k", 0.0698, 0.2019, 0], ["Co", "4a", 0, 0, 0.25], ["Sb", "8h", 0.164, 0.664, 0]], "relaxed_in": "r²SCAN", "starting_structure": "a calculated one from the Materials Project"}, "values": {"log_moment_slope_with_log_volume": 3.58, "hydrostatic_bulk_modulus_GPa": 117}, "ground_state": {"method": "r²SCAN", "program": "dft", "energy_above_hull_meV_per_atom": 40, "magnetic_order": "ferromagnetic"}, "notes_on_the_results": {"notes": ["With 2% less and more volume (steps of 0.02 in ln V), and the shape and atoms relaxed, in the same magnetic order, the pressure changes by +2.44 and −2.23 GPa, which is a bulk modulus of 117 GPa. Each 1% of volume changes a by 0.29% and c by 0.42%.", "The integral of the spin density's size, which is 0.39 μB per atom, changes by −7.72% when squeezed and by +6.60% when stretched, so d ln m/d ln V is 3.58. The net moment changes by −0.208 and +0.172 μB per formula unit."]}, "run_times": {"this_property": ["r²SCAN relaxation in a fixed cell, 7 runs (16 atoms, 320 k-points, spin-polarised): from 64 s to 2.4 min (both of those: 3 steps) on 16 vCPUs (Intel Xeon), summing to 11 min."]}}